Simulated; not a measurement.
{"formula": "K2P", "space_group": "R-3m", "property": "electric field gradients and quadrupole couplings", "method": {"name": "r²SCAN+rVV10", "program": "dft", "known_error": "In our tests on 74 crystals, 83 quadrupole couplings of various elements lay typically 10% from the measured ones, and within 25% four times in five, though small ones can be far off."}, "notes": ["The gradients are for atoms at rest. Vzz is the tensor's principal value of largest size. A coupling is the size of eQVzz/h, for the isotope's tabulated quadrupole moment Q (Stone, IAEA, INDC(NDS)-0833, 2021). A site's number counts its element's sites in the structure's order."], "caution": "The crystal's structure or ground state is in some doubt; see the notes after the results.", "values": {"sites": {"K1": {"Vzz_1e21_V_per_m2": 1.5, "asymmetry": 0.0, "Vzz_axis": "along c (towards a neighbouring K)", "isotope": "39K", "quadrupole_coupling_size_MHz": 2.18, "highest_NQR_line_MHz": 1.09}, "K2": {"Vzz_1e21_V_per_m2": -0.128, "asymmetry": 0.0, "Vzz_axis": "along c (along its bonds to K and P)", "isotope": "39K", "quadrupole_coupling_size_MHz": 0.186, "highest_NQR_line_MHz": 0.093}, "P": {"Vzz_1e21_V_per_m2": 10.6, "asymmetry": 0.0}}}, "structure": {"cell": {"a": 5.468, "c": 21.11}, "sites": [["K", "6c", 0, 0, 0.1425], ["K", "6c", 0, 0, 0.298], ["P", "6c", 0, 0, 0.4452]], "relaxed_in": "r²SCAN+rVV10", "starting_structure": "a calculated one from the Alexandria database"}, "ground_state": {"method": "r²SCAN+rVV10", "program": "dft", "energy_above_hull_meV_per_atom": 30, "magnetic_order": "none"}, "notes_on_the_results": {"notes": ["The remaining notes are on the crystal's structure and ground state.", "In r²SCAN+rVV10, a gap as narrow as this crystal's is often half the real one, or less."]}, "run_times": {"this_property": ["r²SCAN+rVV10 single point with electric field gradients (6 atoms, 245 k-points): 10 s on 4 vCPUs (Intel Xeon)."]}}